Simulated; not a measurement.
{"formula": "Bi2InCrO6", "space_group": "P2_1/c", "property": "infrared spectrum", "method": {"name": "r²SCAN+U (U = 1 eV on Cr), from the harmonic vibrations at Γ and the Born charges, with those charges from Berry phases, and with the electronic permittivity in HSE06", "program": "dft", "known_error": "In our tests of r²SCAN on 200 measured infrared and Raman lines of 41 crystals, half of the frequencies were within 1.6% and nine in ten within 7%, soft ones worst, but no intensity was compared with a measurement; none of those tests was on a magnet."}, "notes": ["In our tests HSE06's electronic permittivity was 5% below the measured one in MnO, and 7 to 25% below PBEsol+U's in four oxides.", "By symmetry, the optical modes are 12Ag + 12Bg, seen in Raman spectra alone; and 17Au + 16Bu, seen in infrared spectra alone.", "Only a few kinds of bond are examined in naming a mode's motion, so it may also stretch others.", "The lines are at their harmonic, transverse frequencies. Stability away from Γ wasn't calculated. Intensities are areas, averaged over directions and for a mole of the formula as it's written. A relative one has the largest as 100, and is null where symmetry forbids the line. Brackets give the direction of the field that is absorbed. Only the main shares of the kinetic energy are given.", "The values leave out spin–orbit coupling.", "The remaining notes are on the crystal's structure and ground state.", "In our tests on oxides, the gap in r²SCAN with a U missed measured ones by 0.5 eV on average, and was about as often too wide as too narrow.", "With spin–orbit coupling a gap in r²SCAN+U is usually too narrow, so it needn't be nearer the real one than the gap without.", "r²SCAN+U can choose the wrong magnetic order, or give one to a crystal that really has none."], "caution": "The crystal's structure or ground state is in some doubt; see the notes after the results.", "structure": {"cell": {"a": 5.473, "b": 5.841, "c": 9.632, "beta": 124.46}, "sites": [["Bi", "4e", 0.2348, 0.0469, 0.7448], ["In", "2a", 0, 0, 0], ["Cr", "2d", 0.5, 0, 0.5], ["O", "4e", 0.1452, 0.1785, 0.4554], ["O", "4e", 0.2692, 0.7047, 0.4443], ["O", "4e", 0.3722, 0.0371, 0.2605]], "relaxed_in": "r²SCAN+U (U = 1 eV on Cr)", "starting_structure": "a calculated one from the Alexandria database"}, "values": {"infrared_active_lines": 33, "strongest_line_cm-1": 390, "its_intensity_km_per_mol": 1651, "total_intensity_km_per_mol": 10367, "highest_polar_longitudinal_frequency_cm-1": 621, "lines": [{"frequency_cm-1": 52, "symmetry": "Ag", "relative_intensity": null, "raman_active": true, "kinetic_energy": "Bi 84%, O 16%"}, {"frequency_cm-1": 59, "symmetry": "Bu (⊥ b)", "relative_intensity": 72, "raman_active": false, "kinetic_energy": "O 56%, Bi 28%"}, {"frequency_cm-1": 63, "symmetry": "Au (∥ b)", "relative_intensity": 0, "raman_active": false, "kinetic_energy": "Bi 97%"}, {"frequency_cm-1": 78, "symmetry": "Ag", "relative_intensity": null, "raman_active": true, "kinetic_energy": "Bi 99%"}, {"frequency_cm-1": 80, "symmetry": "Bg", "relative_intensity": null, "raman_active": true, "kinetic_energy": "Bi 98%"}, {"frequency_cm-1": 82, "symmetry": "Bu (⊥ b)", "relative_intensity": 0, "raman_active": false, "kinetic_energy": "Bi 74%, In 23%"}, {"frequency_cm-1": 84, "symmetry": "Au (∥ b)", "relative_intensity": 1, "raman_active": false, "kinetic_energy": "Bi 74%, In 20%"}, {"frequency_cm-1": 108, "symmetry": "Ag", "relative_intensity": null, "raman_active": true, "kinetic_energy": "Bi 93%"}, {"frequency_cm-1": 111, "symmetry": "Bg", "relative_intensity": null, "raman_active": true, "kinetic_energy": "Bi 98%"}, {"frequency_cm-1": 123, "symmetry": "Au (∥ b)", "relative_intensity": 43, "raman_active": false, "kinetic_energy": "Bi 34%, O 30%, In 23%"}, {"frequency_cm-1": 124, "symmetry": "Bg", "relative_intensity": null, "raman_active": true, "kinetic_energy": "Bi 90%"}, {"frequency_cm-1": 126, "symmetry": "Bu (⊥ b)", "relative_intensity": 45, "raman_active": false, "kinetic_energy": "O 42%, Bi 29%, In 21%"}, {"frequency_cm-1": 129, "symmetry": "Au (∥ b)", "relative_intensity": 2, "raman_active": false, "kinetic_energy": "O 38%, In 36%, Cr 18%"}, {"frequency_cm-1": 150, "symmetry": "Bu (⊥ b)", "relative_intensity": 2, "raman_active": false, "kinetic_energy": "In 52%, Bi 18%, Cr 17%"}, {"frequency_cm-1": 156, "symmetry": "Au (∥ b)", "relative_intensity": 3, "raman_active": false, "kinetic_energy": "In 83%"}, {"frequency_cm-1": 190, "symmetry": "Bu (⊥ b)", "relative_intensity": 40, "raman_active": false, "kinetic_energy": "In 56%, O 39%"}, {"frequency_cm-1": 202, "symmetry": "Au (∥ b)", "relative_intensity": 13, "raman_active": false, "kinetic_energy": "In 48%, O 41%"}, {"frequency_cm-1": 203, "symmetry": "Bu (⊥ b)", "relative_intensity": 32, "raman_active": false, "kinetic_energy": "In 60%, O 28%"}, {"frequency_cm-1": 213, "symmetry": "Bg", "relative_intensity": null, "raman_active": true, "kinetic_energy": "O 94%"}, {"frequency_cm-1": 214, "symmetry": "Au (∥ b)", "relative_intensity": 36, "raman_active": false, "kinetic_energy": "O 60%, In 32%"}, {"frequency_cm-1": 215, "symmetry": "Ag", "relative_intensity": null, "raman_active": true, "kinetic_energy": "O 88%"}, {"frequency_cm-1": 220, "symmetry": "Bu (⊥ b)", "relative_intensity": 3, "raman_active": false, "kinetic_energy": "O 68%"}, {"frequency_cm-1": 244, "symmetry": "Au (∥ b)", "relative_intensity": 4, "raman_active": false, "kinetic_energy": "O 53%, Cr 35%"}, {"frequency_cm-1": 249, "symmetry": "Bg", "relative_intensity": null, "raman_active": true, "kinetic_energy": "O 99%"}, {"frequency_cm-1": 251, "symmetry": "Ag", "relative_intensity": null, "raman_active": true, "kinetic_energy": "O 92%"}, {"frequency_cm-1": 272, "symmetry": "Ag", "relative_intensity": null, "raman_active": true, "kinetic_energy": "O 99%"}, {"frequency_cm-1": 274, "symmetry": "Au (∥ b)", "relative_intensity": 1, "raman_active": false, "kinetic_energy": "O 49%, Cr 39%"}, {"frequency_cm-1": 288, "symmetry": "Bu (⊥ b)", "relative_intensity": 3, "raman_active": false, "kinetic_energy": "Cr 44%, O 42%"}, {"frequency_cm-1": 296, "symmetry": "Bg", "relative_intensity": null, "raman_active": true, "kinetic_energy": "O 98%"}, {"frequency_cm-1": 301, "symmetry": "Bu (⊥ b)", "relative_intensity": 0, "raman_active": false, "kinetic_energy": "O 53%, Cr 37%"}, {"frequency_cm-1": 308, "symmetry": "Au (∥ b)", "relative_intensity": 0, "raman_active": false, "kinetic_energy": "O 64%, Cr 24%"}, {"frequency_cm-1": 328, "symmetry": "Bu (⊥ b)", "relative_intensity": 11, "raman_active": false, "kinetic_energy": "Cr 68%, O 21%"}, {"frequency_cm-1": 330, "symmetry": "Au (∥ b)", "relative_intensity": 42, "raman_active": false, "kinetic_energy": "Cr 67%, O 30%"}, {"frequency_cm-1": 335, "symmetry": "Ag", "relative_intensity": null, "raman_active": true, "kinetic_energy": "O 99%"}, {"frequency_cm-1": 339, "symmetry": "Bg", "relative_intensity": null, "raman_active": true, "kinetic_energy": "O 97%"}, {"frequency_cm-1": 351, "symmetry": "Au (∥ b)", "relative_intensity": 0, "raman_active": false, "kinetic_energy": "O 63%, Cr 34%"}, {"frequency_cm-1": 383, "symmetry": "Bg", "relative_intensity": null, "raman_active": true, "kinetic_energy": "O 98%"}, {"frequency_cm-1": 384, "symmetry": "Bu (⊥ b)", "relative_intensity": 56, "raman_active": false, "kinetic_energy": "O 69%, Cr 30%"}, {"frequency_cm-1": 390, "symmetry": "Bu (⊥ b)", "relative_intensity": 100, "raman_active": false, "kinetic_energy": "O 65%, Cr 34%", "motion": "stretches Cr–O"}, {"frequency_cm-1": 394, "symmetry": "Ag", "relative_intensity": null, "raman_active": true, "kinetic_energy": "O 99%"}, {"frequency_cm-1": 404, "symmetry": "Au (∥ b)", "relative_intensity": 1, "raman_active": false, "kinetic_energy": "O 86%"}, {"frequency_cm-1": 415, "symmetry": "Ag", "relative_intensity": null, "raman_active": true, "kinetic_energy": "O 100%"}, {"frequency_cm-1": 447, "symmetry": "Bg", "relative_intensity": null, "raman_active": true, "kinetic_energy": "O 100%", "motion": "stretches Cr–O"}, {"frequency_cm-1": 453, "symmetry": "Bu (⊥ b)", "relative_intensity": 5, "raman_active": false, "kinetic_energy": "O 97%"}, {"frequency_cm-1": 455, "symmetry": "Ag", "relative_intensity": null, "raman_active": true, "kinetic_energy": "O 100%", "motion": "stretches Cr–O"}, {"frequency_cm-1": 465, "symmetry": "Au (∥ b)", "relative_intensity": 1, "raman_active": false, "kinetic_energy": "O 92%"}, {"frequency_cm-1": 468, "symmetry": "Ag", "relative_intensity": null, "raman_active": true, "kinetic_energy": "O 100%", "motion": "stretches Cr–O"}, {"frequency_cm-1": 470, "symmetry": "Bu (⊥ b)", "relative_intensity": 4, "raman_active": false, "kinetic_energy": "O 91%", "motion": "stretches Cr–O"}, {"frequency_cm-1": 479, "symmetry": "Au (∥ b)", "relative_intensity": 51, "raman_active": false, "kinetic_energy": "O 91%", "motion": "stretches Cr–O"}, {"frequency_cm-1": 488, "symmetry": "Bg", "relative_intensity": null, "raman_active": true, "kinetic_energy": "O 100%"}, {"frequency_cm-1": 494, "symmetry": "Au (∥ b)", "relative_intensity": 0, "raman_active": false, "kinetic_energy": "O 88%", "motion": "stretches Cr–O"}, {"frequency_cm-1": 513, "symmetry": "Bu (⊥ b)", "relative_intensity": 30, "raman_active": false, "kinetic_energy": "O 92%", "motion": "stretches Cr–O"}, {"frequency_cm-1": 524, "symmetry": "Bu (⊥ b)", "relative_intensity": 14, "raman_active": false, "kinetic_energy": "O 94%"}, {"frequency_cm-1": 528, "symmetry": "Au (∥ b)", "relative_intensity": 10, "raman_active": false, "kinetic_energy": "O 84%, Cr 15%", "motion": "stretches Cr–O"}, {"frequency_cm-1": 577, "symmetry": "Bg", "relative_intensity": null, "raman_active": true, "kinetic_energy": "O 99%", "motion": "stretches Cr–O"}, {"frequency_cm-1": 590, "symmetry": "Bg", "relative_intensity": null, "raman_active": true, "kinetic_energy": "O 100%", "motion": "stretches Cr–O"}, {"frequency_cm-1": 613, "symmetry": "Ag", "relative_intensity": null, "raman_active": true, "kinetic_energy": "O 100%", "motion": "stretches Cr–O"}]}, "ground_state": {"method": "r²SCAN+U", "program": "dft", "energy_above_hull_meV_per_atom": 45, "magnetic_order": "ferromagnetic", "kind_of_order_is_decided_in_this_method": false}, "notes_on_the_results": {"notes": ["The Born charges, as means over directions and each element's atoms, are 4.87 for Bi, 3.68 for In, 3.22 for Cr and −2.77 for O. A line's dipole needn't follow from the mean Born charges, since their principal values run from −3.59 to −1.80 for O.", "The remaining notes are on the crystal's structure and ground state.", "The magnetic order is undecided, since the lowest states are too close to rank with confidence.", "The gap depends on the order: in r²SCAN+U and on the same k-points, another state, with opposed spins and no net moment, has a gap that is 0.30 eV wider."]}, "run_times": {"this_property": ["r²SCAN+U finite-difference Γ-point phonons with their ground state (20 atoms, 60 k-points, spin-polarised): 4.0 min on 16 vCPUs (AMD EPYC).", "r²SCAN+U single point with Berry-phase polarisation, 31 runs (20 atoms, 120 k-points, spin-polarised): 21 to 88 s each on 16 vCPUs, summing to 19 min.", "HSE06 single point (20 atoms, 24 k-points, spin-polarised): 69 s on 16 vCPUs (Intel Xeon).", "HSE06 DFPT permittivity and Born charges with their ground state (20 atoms, 24 k-points, further k-points of its own for the field's response, spin-polarised): 4.1 min on 32 vCPUs (AMD EPYC).", "Together these used 8.7 vCPU-hours."]}}